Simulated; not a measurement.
{"formula": "Sc6SbAs2Se3", "space_group": "C2/m", "property": "Bader charges", "method": {"name": "r²SCAN, with Bader's analysis of the density", "program": "our DFT code", "known_error": "In our tests on over 100 crystals, our DFT code's and VASP's mean charges of an element differed by 0.01 e in the median, and by about 0.3 e at most, in perchlorates, where our DFT code's match a calculation with all the electrons."}, "notes": ["A Bader charge is not an oxidation state: in a salt it's usually smaller, and in an alloy it also counts how the atoms share the space.", "Our own script averages the atoms' charges, and gives any maximum of the density on a bond between two like atoms of a non-metal or metalloid to those atoms.", "Electrons between the atoms, as in an electride, count as an atom's unless the density has a maximum there.", "The values leave out spin–orbit coupling."], "structure": {"cell": {"a": 17.093, "b": 3.909, "c": 7.872, "beta": 103.22}, "sites": [["Sc", "4i", 0.1715, 0, 0.5763], ["Sc", "4i", 0.1719, 0, 0.1014], ["Sc", "4i", 0.4949, 0, 0.7363], ["Sb", "2a", 0, 0, 0], ["As", "4i", 0.3328, 0, 0.6643], ["Se", "2c", 0, 0, 0.5], ["Se", "4i", 0.3353, 0, 0.1664]], "relaxed_in": "r²SCAN", "starting_structure": "a calculated one from the Alexandria database"}, "values": {"mean_charges_e": {"Sc": 1.62, "Sb": -1.61, "As": -1.86, "Se": -1.48}, "mean_basin_volumes_Å3": {"Sc": 11.5, "Sb": 35.0, "As": 30.4, "Se": 30.3}}, "ground_state": {"method": "r²SCAN", "program": "our DFT code", "energy_above_hull_meV_per_atom": 28, "magnetic_order": "none"}, "run_times": {"this_property": ["Our DFT code, r²SCAN single point with Bader charges (12 atoms, 405 k-points): 20 s on 16 vCPUs (AMD EPYC)."]}}